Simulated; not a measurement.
{"film": "amorphous InGaZnO₄ of low density (4.75 g/cm³)", "defect": "an added water molecule", "series": "Water molecules in amorphous InGaZnO₄ of low density (4.75 g/cm³), from site to site", "method": "Plane-wave PAW DFT in our DFT code, at the one k-point (¼, ¼, ¼) and at the film's own fixed lattice. r²SCAN found the structures, with the middle of a smooth cutoff at 330 eV in the searches and then at 540 eV. HSE06, DD-PBE0 and HISS are single points at those structures, at 510 eV. DD-PBE0 has 1/ε∞ = 0.337 of exact exchange, by the film's calculated ε∞, and HISS is a double range-separated hybrid. An even number of electrons was relaxed without spin, and then tested for a lower magnetic state in r²SCAN, but not in the hybrids. \"HSE06, relaxed\" is no single point, but has each structure converged again in HSE06. At each charge DFT relaxed starting structures about the site. Where a first round of those gave a form of the wanted sort, with an even number of electrons, a learned potential proposed more. The lowest form of that sort was taken, which needn't be the lowest in the cell. Where hops were searched, it then settled, step by step, into any lower minimum that it reaches with its charge kept, either over less than 0.2 eV or, if that minimum is no hop away, by a way no higher than its lowest hop. The film wasn't annealed about it. Only the neutral molecule was searched, whole or split into two hydroxyls. For those, each H in turn was also tried on every O within 6 Å of the chosen one, so they needn't be neighbours. The first starts lay within about 3.5 Å of the chosen O, and were followed wherever they relaxed to. No dispersion correction was added, which would lower a molecule's energy in the film. Its turning and rattling are treated as harmonic vibrations, which is crude in a wide void. A formation energy counts from the free molecule at rest. The edges are from a 2×2×2 mesh through Γ. Electrons that spread over more than a quarter of the atoms are the band's, and give no value. Atoms' charges and spins, lengths and harmonic wavenumbers are r²SCAN's, the last with all but the defect's own atoms held. A free energy adds the ideal gases, those atoms' modes and an O₂'s spin states, less the chosen O's three modes for each O of the film that those atoms include or replace, and no other change in the film's vibrations or edges. To see whether the glass itself had relaxed, each of r²SCAN's forms was undone and relaxed, which can miss a gain. A form one hop away wasn't, and may include one. It's the end of a hop that was recorded, and others may end lower. In, Ga and Zn count as bonded to O, F or N within 2.65, 2.35 and 2.5 Å, and to Cl within 0.35 more. Two anions are bonded within 2.1 Å, or 2.3 with Cl. A metal's count of O leaves out an added O₂. Its bond to O is broken or made if it passes that length by 0.15 Å on both sides. Coordinates are in Å from the middle of the defect's anions, or from the O that has most of a lone hole, as are a form's distances to the chosen site and to other forms. The film's change leaves out any atom that is added or taken out, with its bonds.", "film's_making": "The film is modelled by 8 cubic, periodic and stoichiometric cells of 168 atoms, with no surface and no hydrogen of their own. A learned potential cooled each from a melt, at 10 K/ps from 1,900 to 700 K, in a swollen box that it then released, which left it less dense, with wider voids. r²SCAN relaxed the cells to zero pressure, though a cube keeps a shear stress of about 1 GPa, and aged them: it put a vacancy (neutral, and +2) or a proton at each O, or a hydride beside each metal atom, relaxed, undid that and relaxed again, and kept any form that was over 0.04 eV lower with no O–O or metal–metal bond. A wider search can still find lower ones. A sputtered or ALD film isn't made so, and its structure may differ.", "known_errors": "At 30 sites of ten such defects in three compositions, r²SCAN's search was repeated with up to twice the starts and other random shakes. Of their 55 forms, 51 kept their energy within 0.05 eV. The other four differed by 0.3 to 0.5 eV (20 to 35% of r²SCAN's mean gap), two each way, so a search can miss a lower form. In cells four times as large, relaxed again in r²SCAN at the lower cutoff and with no new search, 55 formation energies moved by 0.13 eV, and 39 levels by 0.12 (root mean squares; both about 9% of that gap). Those of charged added O, of two holes and of two trapped electrons moved by up to 0.5. At the same structures, 16 r²SCAN levels differed in VASP by 0.04 eV, and 47 formation energies by 0.08 (root mean squares; 3 and 6% of that gap).", "lab_check": "No energy or level of this defect in an amorphous film was compared with a measurement, so those and their trends with composition are unchecked. In crystals, the enthalpies of making Zn(OH)₂, GaOOH and In(OH)₃ from their metals' oxides and water vapour were compared with measured ones, at 298 K and with r²SCAN's harmonic modes. HSE06's were 20% off (0.14 eV for each H₂O; a root mean square), within our bar of 0.2 eV, DD-PBE0's 19%, HISS's 18% and r²SCAN's 6%. HSE06's changes between metals were off by 97% of the measured changes (0.2 eV), which misses our bar of 50%, mostly as it binds GaOOH's water too weakly. The other hybrids' were about as far off, and r²SCAN's by 25%.", "cell": {"atoms": "In24 Ga24 Zn24 O96", "side_Å": 13.71, "film's_density_g/cm³": 4.75}, "site": "cell 4, site 77, an O that was chosen beside its cell's widest void", "cell's_gap_eV": {"r²SCAN": 1.08, "HSE06": 2.24, "DD-PBE0": 3.78, "HISS": 3.04, "HSE06, relaxed": 2.31}, "charges": [{"charge": "0", "starting_structures": "155", "it_is": "two hydroxyls", "its_anions": [{"atom": "O", "its_metals_(and_how_many_O_each_has)": "Zn at 2.08 Å (4 O), Zn at 2.13 Å (4 O), Zn at 2.16 Å (4 O)", "Bader_charge_e": -1.25}, {"atom": "O", "its_metals_(and_how_many_O_each_has)": "Zn at 1.99 Å (5 O), In at 2.12 Å (5 O)", "Bader_charge_e": -1.27}], "hydrogen": [{"nearest_O_Å": 0.97, "next_O_Å": 2.29, "between_those_O_Å": 3.13, "nearest_O's_metals": "Zn at 1.99 Å (5 O), In at 2.12 Å (5 O)", "other_H_Å": 3.479, "Bader_charge_e": 0.61}, {"nearest_O_Å": 0.969, "next_O_Å": 2.39, "between_those_O_Å": 2.86, "nearest_O's_metals": "Zn at 2.08 Å (4 O), Zn at 2.13 Å (4 O), Zn at 2.16 Å (4 O)", "other_H_Å": 3.479, "Bader_charge_e": 0.58}], "from_the_chosen_site_Å": 3.29, "film's_change": {"furthest_move": "In by 1.19 Å", "move_over_0.5_Å": "1 In, 2 Zn, 1 O and 1 Ga", "bonds_broken": "1 In–O, 1 Ga–O and 1 Zn–O", "bonds_made": "1 Zn–O"}, "its_own_atoms'_wavenumbers_cm⁻¹": [3714, 3681, 924, 806, 745, 510, 448, 376, 348, 283, 251, 131], "formation_energy_eV": {"r²SCAN": -2.38, "HSE06": -2.33, "DD-PBE0": -2.43, "HISS": -2.56, "HSE06, relaxed": -2.34}, "to_add_for_a_free_energy_eV": {"against": "0.01 bar of H₂O", "100 °C": 0.79}, "lowest_form_of_the_other_sort": {"it_is": "a whole molecule", "its_anions": [{"atom": "O", "its_metals_(and_how_many_O_each_has)": "Zn at 2.06 Å (5 O)", "Bader_charge_e": -1.25}], "hydrogen": [{"nearest_O_Å": 0.971, "next_O_Å": 2.4, "between_those_O_Å": 3.33, "nearest_O's_metals": "Zn at 2.06 Å (5 O)", "other_H_Å": 1.593, "Bader_charge_e": 0.61}, {"nearest_O_Å": 1.032, "next_O_Å": 1.52, "between_those_O_Å": 2.55, "nearest_O's_metals": "Zn at 2.06 Å (5 O)", "other_H_Å": 1.593, "Bader_charge_e": 0.65}], "from_the_chosen_site_Å": 3.38, "film's_change": {"furthest_move": "Zn by 0.30 Å"}, "atoms_within_3.5_Å_xyz": "O 0.00 0.00 0.00; H -0.92 -0.32 -0.01; H 0.55 -0.73 -0.49; Zn 0.24 1.78 -1.00; O 1.36 -1.70 -1.32; O 1.09 0.79 -2.69; O -0.75 3.00 0.24; O -1.45 1.80 -2.12; O -3.15 -0.71 -0.82; Zn -1.77 2.31 1.70; Ga 1.52 -1.02 -2.98", "its_own_atoms'_wavenumbers_cm⁻¹": [3664, 2478, 1654, 1133, 769, 572, 342, 234, 101], "formation_energy_eV": {"r²SCAN": -1.46, "HSE06": -1.29, "DD-PBE0": -1.31, "HISS": -1.36, "HSE06, relaxed": -1.28}, "to_add_for_a_free_energy_eV": {"against": "0.01 bar of H₂O", "100 °C": 0.81}}}], "two_hydroxyls_over_the_whole_molecule_eV": {"r²SCAN": -0.92, "HSE06": -1.04, "DD-PBE0": -1.12, "HISS": -1.2, "HSE06, relaxed": -1.06}, "note_on_the_runs": "A run of rough relaxations has up to four, with the time of all and the steps of the longest.", "run_times": ["rough r²SCAN relaxations of a search, in our DFT code, 42 runs (168 to 171 atoms): 74 to 3,211 s each on 4 vCPUs (AMD EPYC, Intel Xeon).", "relaxations with a learned potential, and not DFT (171 atoms): 7 s on one shared H100.", "r²SCAN relaxation and single point, in our DFT code, 2 runs (171 atoms): 368 to 529 s each on 8 vCPUs (Intel Xeon).", "single points in HSE06, DD-PBE0, HISS, with the search for lower states, in our DFT code, 3 runs (168 to 171 atoms): 44 to 68 s each on one H100.", "HSE06 relaxation and single point, in our DFT code, 3 runs (168 to 171 atoms): 25 to 27 s each on one H100.", "r²SCAN force constants by finite differences, in our DFT code, 3 runs (168 to 171 atoms): 595 to 893 s each on 8 vCPUs (AMD EPYC, Intel Xeon).", "the molecule H₂O in each method, with its modes, in our DFT code (3 atoms): 276 s on 8 vCPUs (Intel Xeon).", "rough r²SCAN relaxations of a search, in our DFT code (168 atoms): 8 s on one H200.", "r²SCAN relaxation and single point, in our DFT code (168 atoms): 14 s on one H200.", "single points in r²SCAN, HSE06, DD-PBE0, HISS, with the search for lower states, in our DFT code (168 atoms): 135 s on one H200.", "single points in HSE06, with the search for lower states, in our DFT code (168 atoms): 42 s on one H200."]}